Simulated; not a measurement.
{"formula": "Na3Sn2ClF6", "space_group": "R-3c", "property": "the band gap in LAK, TASK, mTASK or HLE17, semilocal stand-ins for a hybrid", "method": {"name": "a meta-GGA made for gaps, starting from the crystal as relaxed in r²SCAN", "program": "VASP 6.6.1", "settings": {"functional": "LAK"}, "run_in": "LAK", "in_general": "Each meta-GGA is self-consistent on the ground state's structure and magnetic order, without spin–orbit coupling. Against measured gaps, our mean signed errors for s–p semiconductors and for insulators over 4.5 eV were: TASK +0.1 and −0.5 eV, mTASK +0.4 and +0.5, LAK −0.2 and −2.4, HLE17 −0.3 and −1.7, and r²SCAN −0.6 and −2.5. All were low for oxides with empty d shells, and TASK averaged −0.7 in oxides and fluorides. VASP gives the levels, and our own scripts find the band edges. Any check in GPAW calls Libxc through a wrapper of our own for LAK and HLE17, and makes some of its PAW files afresh."}, "structure": {"cell": {"a": 5.722, "c": 42.993}, "sites": [["Na", "6b", 0, 0, 0], ["Na", "12c", 0, 0, 0.1844], ["Sn", "12c", 0, 0, 0.1081], ["Cl", "6a", 0, 0, 0.25], ["F", "36f", 0.0434, 0.418, 0.3069]], "relaxed_in": "r²SCAN", "starting_structure": "a calculated one from the Materials Cloud three-dimensional crystals database, as copied in the data set Massive Atomic Diversity"}, "values": {"band_gap_in_LAK_in_eV": 3.77, "excess_of_the_least_direct_gap_over_the_band_gap_in_LAK_in_eV": 0.21}, "notes_on_the_results": {"notes": ["Band gap in LAK, by VASP, on the structure that r²SCAN gave: 3.77 eV, indirect, from the zone-boundary point k = (0, 0.5, 1) to a point near k = (0.32, 0.34, 0.88). The least direct gap is 3.98 eV, at a point near k = (0.24, 0.37, 0.89). Here k is in the reciprocal axes of the conventional cell.", "Band gap in r²SCAN itself, by our DFT code in the ground state: 3.66 eV, indirect, from the zone-boundary point k = (0, 0.5, 1) to a point near k = (0.32, 0.33, 1.12)."]}, "run_times": {"this_calculation": ["VASP, LAK ground state and band-edge search (24 atoms, 32 k-points): 41 min on 16 vCPUs (Intel Xeon)."]}}